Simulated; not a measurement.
{"material": "amorphous Ta₀.₈La₀.₂O₁.₉₇N₀.₂₂ on monolayer WSe₂", "family": "amorphous insulators on monolayer channels", "design": {"channel": "WSe2", "host": "Ta", "guest": "La", "share": 0.2, "nitrogen": 0.1}, "what": "one periodic stack of amorphous Ta₀.₈La₀.₂O₁.₉₇N₀.₂₂ and monolayer WSe₂, with two interfaces", "formula": "La7Ta29W12H8N8O75Se24", "method": "A stack is periodic, with one perfect trigonal prismatic sheet of 12 formula units between the two faces of a film of the insulator. The film was melted and quenched alone by the learned potential PET-MAD, with every mass set to 25 u, and four hydrogens on each face, which extra anions balance (two H₂O in an oxide). Restraints kept it within 21 Å, the anions apart, and each hydrogen on an anion near its face. That potential, with D3's dispersion, laid the sheet on the film and set the stack's height. Then r²SCAN+rVV10 relaxed its atoms for up to about eight steps at Γ, and r²SCAN at one other k-point lined up the sheet and the film's middle by the potentials at their atoms. The insulator's edges are medians over 6 cells of the glass alone, which PET-MAD quenched and r²SCAN relaxed. They are from PBE0 with 1/ε∞ of exact exchange, in one snapshot of PET-MAD's zero-point and 300 K vibrations. The sheet is cut from the 2H crystal, as r²SCAN+rVV10 relaxes that. Its edges are the free sheet's in HSE06, each moved as spin–orbit coupling moves r²SCAN's. The code is our DFT code, but for the crystal, the spin–orbit shifts and the glass's ε∞, which are VASP's.", "check_against_measurements": {"summary": "This method failed its check, against 20 barriers for holes by photoemission on MoS₂ and WS₂ of one or more layers. A change of insulator was 1.31 eV off (root mean square), where 0.5 was allowed and predicting no change gives 1.28. The values were 1.0 eV off, and the worst, one each of TiO₂ and ZnO, 2.5 eV. Three changes of channel on silica were 0.95 eV off, against 0.57. Six conduction edges by internal photoemission were from 0.4 eV too low to 1.4 eV too high. These figures are from before hydrogen was tethered to the anions in the melt. The channel's gap, which the barrier for electrons subtracts, is unchecked, as are the density, the permittivity and the bonds.", "properties": {}}, "caveats": ["The barriers rest on the dipoles of the film's faces, which the potential and the assumed amount of hydrogen set, and the standard errors leave that out. The potential feels no long-range field, and nothing keeps a film unpolarised. So a stack's barriers are for the film's middle, between faces whose own can differ by 2 eV. An insulator that is grown on a sheet may meet it quite differently, and its screening of the sheet's gap isn't included.", "A stack has a gap if r²SCAN gives it over 0.3 eV at its one k-point. The others are averaged in, and the mean is unsound if they are the majority.", "By our own rule, a cell is partly crystallised if its cations' strongest Bragg peak is over half a perfect crystal's. Glassy ones have 0.15 to 0.4 of it, and some lie between.", "The hybrid's gaps of these glasses can miss those of real films by about 2 eV either way. Silica's is 9.9 eV against a measured 8.9 (Afanas'ev and Stesmans, 2000).", "The quick quench leaves defects in some films, such as molecules of water, or silicon with under four anions."], "this_stack": {"electron_barrier_ev": 0.727, "hole_barrier_ev": 2.407, "r2scan_gap_at_one_k_point_ev": 2.27}, "mean_of_all_stacks": {"electron_barrier_ev": 0.647, "hole_barrier_ev": 2.483, "percent_with_a_gap": 100.0}, "partly_crystallised": false, "strongest_bragg_peak_of_the_cations": 0.21, "closest_pair_across_without_hydrogen": {"atoms": "Se–O", "angstrom": 3.02}, "hydrogens_on_no_anion": 0, "oxygens_with_two_or_more_hydrogens": 1, "quench_ps": 14.4, "structure_from_learned_potential": {"lattice_angstrom": [[11.424, 0.0, 0.0], [-5.712, 9.894, 0.0], [0.0, 0.0, 26.277]], "sites_fractional": [["W", 0.1519, 0.6722, 0.0571], ["Se", 0.8181, 0.3378, 0.9944], ["Se", 0.8184, 0.3383, 0.1202], ["W", 0.318, 0.0039, 0.0574], ["Se", 0.9848, 0.6711, 0.9939], ["Se", 0.9856, 0.6716, 0.1209], ["W", 0.1499, 0.1694, 0.0582], ["Se", 0.8177, 0.8366, 0.9942], ["Se", 0.8186, 0.838, 0.1208], ["W", 0.3174, 0.5046, 0.0582], ["Se", 0.9847, 0.1705, 0.9943], ["Se", 0.9827, 0.1699, 0.1203], ["W", 0.4845, 0.8376, 0.0573], ["Se", 0.1519, 0.5046, 0.9942], ["Se", 0.1507, 0.5055, 0.1203], ["W", 0.4839, 0.3367, 0.0584], ["Se", 0.1514, 0.0045, 0.9942], ["Se", 0.1513, 0.0033, 0.1211], ["W", 0.6518, 0.6712, 0.058], ["Se", 0.3159, 0.3361, 0.9961], ["Se", 0.3167, 0.3371, 0.1215], ["W", 0.8173, 0.0033, 0.0573], ["Se", 0.4847, 0.6697, 0.9946], ["Se", 0.485, 0.6716, 0.121], ["W", 0.6508, 0.1706, 0.0576], ["Se", 0.3189, 0.8383, 0.9938], ["Se", 0.3183, 0.8379, 0.1208], ["W", 0.8191, 0.5053, 0.0577], ["Se", 0.4846, 0.1716, 0.9945], ["Se", 0.4842, 0.17, 0.121], ["W", 0.9849, 0.8375, 0.0574], ["Se", 0.6513, 0.5036, 0.9954], ["Se", 0.6516, 0.5042, 0.1212], ["W", 0.9849, 0.338, 0.0573], ["Se", 0.6511, 0.0043, 0.9941], ["Se", 0.6513, 0.0041, 0.1206], ["Ta", 0.8524, 0.1267, 0.3737], ["Ta", 0.0418, 0.943, 0.4033], ["O", 0.5351, 0.8066, 0.4134], ["O", 0.3254, 0.3954, 0.6753], ["O", 0.9027, 0.9728, 0.6824], ["La", 0.3771, 0.193, 0.5936], ["O", 0.0853, 0.4825, 0.5247], ["O", 0.0851, 0.4376, 0.3172], ["Ta", 0.9309, 0.675, 0.5668], ["Ta", 0.5783, 0.3145, 0.4013], ["Ta", 0.6896, 0.406, 0.2853], ["O", 0.2189, 0.2068, 0.2743], ["Ta", 0.5658, 0.9856, 0.3989], ["Ta", 0.4955, 0.9588, 0.5742], ["O", 0.8183, 0.2012, 0.2225], ["O", 0.3399, 0.2989, 0.5238], ["O", 0.6042, 0.8563, 0.6722], ["O", 0.0544, 0.5487, 0.4232], ["O", 0.5602, 0.1525, 0.4201], ["Ta", 0.2212, 0.9902, 0.8236], ["O", 0.8794, 0.4564, 0.2815], ["N", 0.3052, 0.1204, 0.6929], ["Ta", 0.2168, 0.6195, 0.5724], ["Ta", 0.0168, 0.401, 0.4633], ["O", 0.1005, 0.9185, 0.769], ["O", 0.0803, 0.0242, 0.8563], ["N", 0.3864, 0.2823, 0.4108], ["O", 0.2912, 0.6514, 0.3607], ["O", 0.2037, 0.8445, 0.8558], ["N", 0.6408, 0.4274, 0.4624], ["La", 0.7186, 0.2871, 0.646], ["O", 0.2977, 0.7295, 0.4614], ["O", 0.3733, 0.9105, 0.3804], ["O", 0.9392, 0.4166, 0.6745], ["La", 0.7069, 0.1658, 0.794], ["O", 0.1444, 0.2164, 0.7582], ["O", 0.6079, 0.2707, 0.5573], ["O", 0.183, 0.068, 0.3604], ["O", 0.8364, 0.7824, 0.7644], ["O", 0.9208, 0.829, 0.3497], ["O", 0.5863, 0.1824, 0.7254], ["O", 0.191, 0.5299, 0.6299], ["Ta", 0.993, 0.957, 0.6189], ["O", 0.8355, 0.3143, 0.4892], ["O", 0.5742, 0.3843, 0.6442], ["O", 0.3566, 0.1848, 0.8528], ["O", 0.3932, 0.0169, 0.5437], ["O", 0.1948, 0.5356, 0.7442], ["Ta", 0.7578, 0.0044, 0.6553], ["O", 0.6977, 0.622, 0.386], ["La", 0.3941, 0.6379, 0.678], ["O", 0.7224, 0.5878, 0.2762], ["N", 0.3016, 0.4055, 0.3345], ["O", 0.9191, 0.3107, 0.3917], ["La", 0.2953, 0.7539, 0.7889], ["O", 0.7957, 0.6845, 0.6094], ["Ta", 0.7439, 0.7263, 0.32], ["O", 0.8387, 0.4766, 0.5837], ["O", 0.3526, 0.6001, 0.5355], ["O", 0.9944, 0.8667, 0.5577], ["O", 0.4532, 0.68, 0.7805], ["Ta", 0.5306, 0.3844, 0.8332], ["Ta", 0.6308, 0.7137, 0.7805], ["O", 0.971, 0.1649, 0.3137], ["N", 0.6777, 0.0405, 0.342], ["O", 0.905, 0.3649, 0.784], ["O", 0.1364, 0.0782, 0.4623], ["O", 0.1249, 0.3208, 0.4537], ["O", 0.0978, 0.3412, 0.2198], ["Ta", 0.6459, 0.5693, 0.6518], ["O", 0.879, 0.8215, 0.4519], ["O", 0.6331, 0.7012, 0.492], ["O", 0.6475, 0.3225, 0.8358], ["La", 0.7977, 0.9509, 0.4989], ["O", 0.1204, 0.8378, 0.4242], ["O", 0.8799, 0.1467, 0.8369], ["O", 0.7001, 0.8964, 0.7956], ["O", 0.6286, 0.5786, 0.826], ["O", 0.0477, 0.661, 0.7548], ["O", 0.6877, 0.0795, 0.6033], ["O", 0.3791, 0.0132, 0.7873], ["O", 0.3507, 0.8481, 0.7129], ["N", 0.5148, 0.2973, 0.3245], ["O", 0.7897, 0.875, 0.2759], ["O", 0.7375, 0.0666, 0.4386], ["Ta", 0.4038, 0.584, 0.3667], ["O", 0.6019, 0.6307, 0.7149], ["Ta", 0.4129, 0.0411, 0.7074], ["Ta", 0.9647, 0.484, 0.3453], ["O", 0.4589, 0.4083, 0.8966], ["O", 0.7901, 0.1276, 0.7073], ["Ta", 0.3017, 0.2717, 0.7225], ["O", 0.0309, 0.8378, 0.6641], ["N", 0.8592, 0.6089, 0.5019], ["O", 0.1062, 0.7026, 0.5747], ["O", 0.6446, 0.3137, 0.2282], ["O", 0.5267, 0.6005, 0.6186], ["O", 0.1425, 0.1152, 0.6091], ["O", 0.4514, 0.3544, 0.7688], ["O", 0.8149, 0.5889, 0.6992], ["Ta", 0.329, 0.2449, 0.3366], ["Ta", 0.7436, 0.3985, 0.5177], ["Ta", 0.7335, 0.6374, 0.4567], ["O", 0.4718, 0.0602, 0.6383], ["O", 0.759, 0.4102, 0.3643], ["Ta", 0.9539, 0.7471, 0.7253], ["Ta", 0.1302, 0.3092, 0.2872], ["O", 0.931, 0.0369, 0.4063], ["O", 0.4062, 0.5452, 0.4355], ["Ta", 0.2581, 0.2619, 0.463], ["Ta", 0.4582, 0.7177, 0.483], ["Ta", 0.0147, 0.4826, 0.7357], ["O", 0.8512, 0.9841, 0.5899], ["O", 0.3711, 0.7864, 0.6015], ["O", 0.5604, 0.6849, 0.3247], ["O", 0.0731, 0.6706, 0.345], ["La", 0.9417, 0.0293, 0.7775], ["N", 0.5582, 0.8879, 0.5179], ["Ta", 0.2168, 0.7525, 0.4009], ["H", 0.0012, 0.3105, 0.2142], ["H", 0.8713, 0.9621, 0.2769], ["H", 0.7822, 0.1298, 0.2475], ["H", 0.7571, 0.2377, 0.2227], ["H", 0.3186, 0.2076, 0.8815], ["H", 0.9517, 0.2377, 0.8437], ["H", 0.4903, 0.4966, 0.911], ["H", 0.0684, 0.0453, 0.8906]]}, "structure_after_r2scan": {"lattice_angstrom": [[11.424, 0.0, 0.0], [-5.712, 9.894, 0.0], [0.0, 0.0, 26.277]], "sites_fractional": [["W", 0.0996, 0.6178, 0.049], ["Se", 0.7664, 0.2841, 0.9855], ["Se", 0.7668, 0.2846, 0.1126], ["W", 0.2668, 0.9511, 0.0494], ["Se", 0.9326, 0.6174, 0.9855], ["Se", 0.933, 0.617, 0.1131], ["W", 0.0986, 0.1165, 0.0503], ["Se", 0.7662, 0.784, 0.9858], ["Se", 0.766, 0.7836, 0.1131], ["W", 0.2654, 0.4499, 0.0495], ["Se", 0.9331, 0.1166, 0.986], ["Se", 0.9321, 0.1174, 0.1134], ["W", 0.4331, 0.7851, 0.0495], ["Se", 0.0997, 0.4506, 0.9855], ["Se", 0.0992, 0.4515, 0.1126], ["W", 0.4328, 0.284, 0.0496], ["Se", 0.0991, 0.9506, 0.9863], ["Se", 0.0995, 0.9496, 0.1132], ["W", 0.6, 0.617, 0.0494], ["Se", 0.2637, 0.2812, 0.9868], ["Se", 0.2662, 0.284, 0.1136], ["W", 0.7662, 0.9506, 0.0496], ["Se", 0.4328, 0.618, 0.9865], ["Se", 0.4328, 0.6173, 0.1128], ["W", 0.5998, 0.1177, 0.0493], ["Se", 0.2668, 0.7848, 0.9856], ["Se", 0.266, 0.7841, 0.1129], ["W", 0.7667, 0.4509, 0.0494], ["Se", 0.4331, 0.1179, 0.9857], ["Se", 0.4333, 0.1176, 0.1131], ["W", 0.9324, 0.7833, 0.0495], ["Se", 0.6003, 0.4501, 0.986], ["Se", 0.6, 0.4507, 0.1132], ["W", 0.933, 0.2839, 0.0492], ["Se", 0.6, 0.9512, 0.9858], ["Se", 0.5999, 0.9515, 0.1132], ["Ta", 0.8743, 0.1373, 0.3791], ["Ta", 0.0764, 0.9715, 0.4064], ["O", 0.5521, 0.8103, 0.4169], ["O", 0.328, 0.4145, 0.6819], ["O", 0.9181, 0.9736, 0.6836], ["La", 0.3986, 0.2091, 0.5941], ["O", 0.1027, 0.508, 0.5263], ["O", 0.1082, 0.4442, 0.3186], ["Ta", 0.9462, 0.6893, 0.5729], ["Ta", 0.6092, 0.3299, 0.4013], ["Ta", 0.7214, 0.4278, 0.2842], ["O", 0.2463, 0.2212, 0.2748], ["Ta", 0.5857, 0.9922, 0.3999], ["Ta", 0.5182, 0.9769, 0.5787], ["O", 0.8158, 0.1934, 0.227], ["O", 0.3766, 0.3269, 0.5232], ["O", 0.622, 0.8717, 0.6735], ["O", 0.0746, 0.5626, 0.4239], ["O", 0.5846, 0.1636, 0.4178], ["Ta", 0.2179, 0.0095, 0.8226], ["O", 0.9078, 0.47, 0.2815], ["N", 0.325, 0.1424, 0.6934], ["Ta", 0.2339, 0.6419, 0.5746], ["Ta", 0.037, 0.4174, 0.4663], ["O", 0.1044, 0.9441, 0.7655], ["O", 0.0741, 0.036, 0.8562], ["N", 0.4204, 0.3024, 0.4095], ["O", 0.3117, 0.6574, 0.3643], ["O", 0.2004, 0.8627, 0.8542], ["N", 0.6722, 0.4403, 0.4632], ["La", 0.7331, 0.3051, 0.6506], ["O", 0.3202, 0.7442, 0.4635], ["O", 0.3951, 0.9174, 0.3797], ["O", 0.9504, 0.4306, 0.6801], ["La", 0.7107, 0.2035, 0.807], ["O", 0.1626, 0.223, 0.7648], ["O", 0.6309, 0.2897, 0.5614], ["O", 0.2146, 0.082, 0.3604], ["O", 0.8395, 0.8005, 0.7659], ["O", 0.9442, 0.8598, 0.3539], ["O", 0.6037, 0.1934, 0.7298], ["O", 0.2014, 0.5512, 0.6321], ["Ta", 0.0125, 0.9752, 0.6184], ["O", 0.8563, 0.3247, 0.4934], ["O", 0.5834, 0.398, 0.6478], ["O", 0.3471, 0.2025, 0.8527], ["O", 0.4211, 0.0343, 0.5445], ["O", 0.1915, 0.5555, 0.7527], ["Ta", 0.7781, 0.0198, 0.6586], ["O", 0.7344, 0.6353, 0.3877], ["La", 0.4034, 0.656, 0.683], ["O", 0.7557, 0.6102, 0.2781], ["N", 0.3226, 0.4155, 0.336], ["O", 0.9401, 0.3219, 0.3943], ["La", 0.3042, 0.7756, 0.7937], ["O", 0.7972, 0.6919, 0.61], ["Ta", 0.771, 0.7453, 0.3226], ["O", 0.8626, 0.4935, 0.5883], ["O", 0.3686, 0.616, 0.539], ["O", 0.9945, 0.879, 0.557], ["O", 0.4604, 0.7002, 0.7794], ["Ta", 0.5224, 0.4052, 0.8389], ["Ta", 0.6391, 0.7317, 0.7842], ["O", 0.9956, 0.1696, 0.3201], ["N", 0.7022, 0.0476, 0.3447], ["O", 0.8996, 0.4013, 0.7903], ["O", 0.1811, 0.1175, 0.4586], ["O", 0.1428, 0.3365, 0.4599], ["O", 0.0956, 0.3245, 0.2219], ["Ta", 0.6513, 0.5837, 0.6549], ["O", 0.9059, 0.835, 0.4549], ["O", 0.6514, 0.7093, 0.4915], ["O", 0.6371, 0.3416, 0.8493], ["La", 0.8238, 0.9595, 0.5023], ["O", 0.1466, 0.8565, 0.4254], ["O", 0.8853, 0.1742, 0.84], ["O", 0.7052, 0.91, 0.8029], ["O", 0.6257, 0.6, 0.8328], ["O", 0.0556, 0.6937, 0.7542], ["O", 0.7081, 0.0994, 0.6084], ["O", 0.3818, 0.0335, 0.7886], ["O", 0.3631, 0.8661, 0.7158], ["N", 0.5467, 0.3168, 0.324], ["O", 0.8071, 0.8874, 0.2766], ["O", 0.7539, 0.0727, 0.4415], ["Ta", 0.4234, 0.5901, 0.3704], ["O", 0.6086, 0.6443, 0.718], ["Ta", 0.4271, 0.0584, 0.7106], ["Ta", 0.9907, 0.4955, 0.3458], ["O", 0.4157, 0.4255, 0.8919], ["O", 0.8164, 0.1354, 0.7133], ["Ta", 0.3157, 0.2887, 0.7258], ["O", 0.0419, 0.8423, 0.6578], ["N", 0.8798, 0.6227, 0.5073], ["O", 0.1278, 0.7304, 0.5755], ["O", 0.6722, 0.3407, 0.2263], ["O", 0.5299, 0.6118, 0.6219], ["O", 0.1652, 0.131, 0.6081], ["O", 0.468, 0.3747, 0.771], ["O", 0.8254, 0.609, 0.7013], ["Ta", 0.36, 0.2607, 0.3362], ["Ta", 0.7688, 0.4137, 0.5214], ["Ta", 0.7615, 0.6523, 0.4586], ["O", 0.4884, 0.0759, 0.6409], ["O", 0.7877, 0.4229, 0.3638], ["Ta", 0.9613, 0.7764, 0.7235], ["Ta", 0.1464, 0.3105, 0.2885], ["O", 0.9573, 0.0558, 0.4154], ["O", 0.4114, 0.5343, 0.4393], ["Ta", 0.3009, 0.307, 0.4621], ["Ta", 0.4808, 0.7312, 0.4873], ["Ta", 0.0152, 0.5102, 0.7409], ["O", 0.8746, 0.0124, 0.5923], ["O", 0.3899, 0.8056, 0.605], ["O", 0.5847, 0.6928, 0.3307], ["O", 0.0991, 0.6833, 0.3454], ["La", 0.9406, 0.051, 0.7789], ["N", 0.5789, 0.8961, 0.5238], ["Ta", 0.2371, 0.764, 0.4027], ["H", 0.9975, 0.289, 0.2176], ["H", 0.8823, 0.9788, 0.2783], ["H", 0.77, 0.125, 0.2528], ["H", 0.7627, 0.2384, 0.2228], ["H", 0.2949, 0.2256, 0.8756], ["H", 0.9626, 0.2564, 0.8521], ["H", 0.4383, 0.5137, 0.9044], ["H", 0.0472, 0.0264, 0.8914]]}, "definitions": "The barrier for holes is the channel's valence edge less the insulator's, and that for electrons is the insulator's conduction edge less the channel's. By our own rule, the glass's valence edge passes over one filled level for every 20 anions, which in oxides usually puts it 0.2 to 0.7 eV under the highest, and with nitrogen can put it further. Its conduction edge passes over up to as many empty levels that are spread over fewer than ten atoms.", "run_times": ["r²SCAN and HSE06 on the channel in our DFT code, 2 runs (3 to 12 atoms): 24 to 45 s each on 16 vCPUs (AMD EPYC, Intel Xeon).", "melt, quench and vibrations of the glass with PET-MAD, 6 runs (96 atoms): 2,032 to 2,554 s each on 4 vCPUs (AMD EPYC).", "r²SCAN relaxation of the glass in our DFT code, 6 runs (96 atoms): 201 to 747 s each on 16 vCPUs (AMD EPYC, Intel Xeon).", "levels of the glass in our DFT code, once with HSE06 and twice with dielectric-dependent PBE0, 6 runs (96 atoms): 239 to 379 s each on 16 vCPUs (AMD EPYC, Intel Xeon).", "melt and quench of the film with PET-MAD, 16 runs (127 atoms): 1,803 to 2,802 s each on 4 vCPUs (AMD EPYC).", "relaxation of the sheet on the film with PET-MAD and D3, 16 runs (163 atoms): 360 to 1,049 s each on 4 vCPUs (AMD EPYC).", "r²SCAN+rVV10 relaxation of the stack in our DFT code, 16 runs (163 atoms): 88 to 225 s each on 16 vCPUs (AMD EPYC, Intel Xeon)."]}